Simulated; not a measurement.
{"formula": "NiNb2O6", "space_group": "P-1", "property": "magnetic ordering temperature, exchange couplings and magnons", "method": {"name": "r²SCAN+U (U = 2.4 eV on Ni) fit to collinear orders' energies, with a classical Monte Carlo", "program": "The DFT code and UppASD 6.0.2", "known_error": "On oxides and fluorides with a U it was mostly too low, and came within a quarter of the measured ordering temperature for 7 of 9 in our first test but only 1 of 11 in a second, where it gave 0.1 to 2 times the measured one, and it was far too high for a ferromagnetic iodide."}, "notes": ["These values belong to the calculated collinear order, which may well not be the real one, and another order would have others.", "The couplings are from the energies of collinear orders, with the relaxed crystal held. 21 runs were made, in cells of up to 54 atoms. The k-meshes have 16 to 30 points.", "The model leaves out anisotropy, which can hold a collinear order against a small gain.", "The Curie–Weiss temperature is much rougher than an ordering temperature, and can have the wrong sign where couplings compete.", "A coupling's neighbours are the number of such pairs that an atom of its first site has, on average.", "With the same couplings, quantum spins S would have mean-field and Curie–Weiss temperatures (S + 1)/S times as large as these classical ones.", "With a U the couplings and magnons may still be too strong. Classical spins order too low, which can hide that in the temperature.", "An element's sites are numbered as they come in the structure.", "The remaining notes are on the crystal's structure and ground state.", "In our tests on oxides of divalent Mn or Ni, the gap in r²SCAN with a U was mostly too narrow, by up to 1.8 eV.", "r²SCAN+U can choose the wrong magnetic order, or give one to a crystal that really has none."], "caution": "Some of these results are doubtful; see the notes after them.", "structure": {"cell": {"a": 5.011, "b": 7.447, "c": 9.219, "alpha": 102.29, "beta": 90.07, "gamma": 94.51}, "sites": [["Ni", "1a", 0, 0, 0], ["Ni", "2i", 0.0031, 0.9918, 0.3335], ["Nb", "2i", 0.1037, 0.5779, 0.7624], ["Nb", "2i", 0.4564, 0.7209, 0.1078], ["Nb", "2i", 0.4573, 0.7195, 0.4691], ["O", "2i", 0.1029, 0.8245, 0.8014], ["O", "2i", 0.1668, 0.8577, 0.4836], ["O", "2i", 0.1666, 0.8581, 0.1427], ["O", "2i", 0.2387, 0.5374, 0.2567], ["O", "2i", 0.2863, 0.5221, 0.5793], ["O", "2i", 0.288, 0.5251, 0.9273], ["O", "2i", 0.3304, 0.1595, 0.9964], ["O", "2i", 0.3337, 0.1636, 0.3823], ["O", "2i", 0.3404, 0.2121, 0.7]], "relaxed_in": "r²SCAN+U (U = 2.4 eV on Ni)", "starting_structure": "a guess, made by putting other elements into another crystal's structure, and relaxing or resizing it with learned potentials"}, "values": {"curie_temperature_K": null, "mean_field_temperature_K": null, "curie_weiss_temperature_K": 10, "model_keeps_the_order": false, "magnon_bandwidth_meV": null, "mean_spins_with_what_they_induce_μB": {"Ni1": 2.0, "Ni2": 2.0}, "chief_couplings": [{"pair": "Ni2–Ni2", "distance_Å": 3.05, "neighbours": 1, "J_meV": 0.88}, {"pair": "Ni2–Ni2", "distance_Å": 5.01, "neighbours": 2, "J_meV": 0.28}, {"pair": "Ni2–Ni2", "distance_Å": 5.83, "neighbours": 1, "J_meV": -0.13}, {"pair": "Ni2–Ni2", "distance_Å": 6.18, "neighbours": 1, "J_meV": -0.45}, {"pair": "Ni1–Ni2", "distance_Å": 3.09, "neighbours": 2, "J_meV": 1.74}, {"pair": "Ni1–Ni2", "distance_Å": 6.13, "neighbours": 2, "J_meV": -0.36}, {"pair": "Ni1–Ni2", "distance_Å": 7.37, "neighbours": 2, "J_meV": -0.03}, {"pair": "Ni1–Ni1", "distance_Å": 5.01, "neighbours": 2, "J_meV": 0.48}, {"pair": "Ni1–Ni1", "distance_Å": 7.45, "neighbours": 2, "J_meV": -0.08}]}, "ground_state": {"method": "r²SCAN+U", "program": "dft", "energy_above_hull_meV_per_atom": 79, "magnetic_order": "ferromagnetic", "kind_of_order_is_decided_in_this_method": false}, "notes_on_the_results": {"notes": ["They are fitted to E = −Σ J e·e over pairs of unit vectors, so a positive J favours parallel spins. There are 11 couplings, out to 7.4 Å, which take in those of longer bonds. Of the couplings, 2 are too small to tell from none, and taken as none. The fit has no separate term for 2 bonds within that reach, the shortest at 5.90 Å, so their couplings are either missing or taken in by others. The fit misses the energies by 0.03 meV per spin, where those energies span 3.7 meV per spin. One of the orders lies 0.09 meV per spin below the calculated order.", "All of one atom's couplings add up to: Ni1 +3.51, Ni2 +2.22 meV.", "Cooled in UppASD, the model ends in a spiral with a period of about 14 Å, 0.13 meV per spin below this order. That gain is 9.0% of the cooled state's energy. In that state the Ni2–Ni2 pairs at 3.05 Å that are parallel in this order have a mean cosine of +0.26, and the Ni1–Ni2 pairs at 6.13 Å that are parallel in this order have a mean cosine of −0.13.", "In a classical Monte Carlo (UppASD) the cooled state orders at 3.8 K, against 13 K in mean field. Since that state isn't the collinear order that was calculated, neither of its temperatures is given as a value.", "The remaining notes are on the crystal's structure and ground state.", "The crystal lies 79 meV per atom above another structure of this formula, a measured one (COD 2002316) in space group Pbcn.", "The magnetic order is undecided, since the lowest states are too close to rank with confidence.", "The gap depends on the order: in r²SCAN+U and on the same k-points, another state, with opposed spins and no net moment, has a gap that is 0.07 eV wider."]}, "run_times": {"this_property": ["r²SCAN+U single point, 21 runs (spin-polarised): from 15 s (54 atoms, 16 k-points) to 1.9 min (54 atoms, 18 k-points) on 16 vCPUs, summing to 13 min.", "UppASD, classical Heisenberg Monte Carlo temperature scan with the model's ground state (3 spins and 13 couplings per cell, supercells of some thousands of spins): 57 s on 16 vCPUs (AMD EPYC).", "Together these used 3.6 vCPU-hours."]}}